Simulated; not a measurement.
{"formula": "Nb2CAs", "space_group": "P6_3/mmc", "property": "the elastic constants, and the bulk, shear and Young's moduli", "method": {"name": "small strains, starting from the crystal as relaxed in PBE", "program": "our DFT code", "run_in": "PBE", "as_run": ["Our DFT code strained the relaxed crystal, in PBE."], "in_general": "The cell is strained slightly along each independent direction, its atoms are relaxed, and the elastic constants are read from the stresses, in the ground state's own method and magnetic order. The moduli are Hill's means for a dense polycrystal at 0 K. They say how a perfect crystal gives at first, and nothing of when it yields or breaks. Our DFT code, VASP or ABINIT gives the forces and stresses, and our own scripts fit the constants to them. Outside our DFT code they also relax the atoms, and they correct VASP's stress for its cutoff."}, "notes": ["Our DFT code strained the relaxed crystal, in PBE."], "structure": {"cell": {"a": 3.333, "c": 12.007}, "sites": [["Nb", "4f", "1/3", "2/3", 0.594], ["C", "2a", 0, 0, 0], ["As", "2c", "1/3", "2/3", 0.25]], "relaxed_in": "PBE", "starting_structure": "a calculated one from the Materials Project"}, "values": {"bulk_modulus_in_GPa": 206, "shear_modulus_in_GPa": 121, "Young's_modulus_in_GPa": 303}, "notes_on_the_results": {"notes": ["Elastic constants in GPa (atoms relaxed under strains of about 2%, x along a and y in the plane of a and b): C₁₁ = 331, C₁₂ = 110, C₁₃ = 160, C₃₃ = 337, C₄₄ = 164.", "A polycrystal, by Hill's mean: bulk modulus 206 GPa, shear modulus 121 GPa, Young's modulus 303 GPa, Poisson's ratio 0.25."]}, "run_times": {"this_calculation": ["Our DFT code, PBE relaxation in a fixed cell for the elastic constants, 4 runs (8 atoms, 2,400 k-points): from 14 s (3 steps) to 51 s (5 steps) on 16 vCPUs, summing to 2.0 min."]}}